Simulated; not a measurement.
{"formula": "Cs2SrCdSb2", "space_group": "Pmc2_1", "property": "relaxed structure and formation energy", "method": {"name": "r²SCAN+rVV10", "program": "dft"}, "notes": ["The values with spin–orbit coupling rest on a further run, with no atom moved. All the others leave it out.", "The hull is built from a list of measured and predicted phases of these elements, in the same method. Most of those were relaxed by a learned potential and then loosely by DFT, which in a few left the potential's cell as it was.", "A label such as Cs1 counts that element's sites, in the structure's order.", "The formation energy is relative to bcc Cs, fcc Sr (ferromagnetic in r²SCAN+rVV10, unlike the real metal; the moments lower that metal by about 8 meV per Sr atom), hcp Cd and rhombohedral Sb.", "Without spin–orbit coupling, a narrow gap in r²SCAN+rVV10 of a compound of Sb, Te, Hg or Tl can be too wide as well as too narrow.", "With spin–orbit coupling a gap in r²SCAN+rVV10 is usually too narrow, so it needn't be nearer the real one than the gap without."], "structure": {"cell": {"a": 5.084, "b": 10.579, "c": 8.264}, "sites": [["Cs", "2a", 0, 0.1597, 0], ["Cs", "2b", 0.5, 0.075, 0.3123], ["Sr", "2a", 0, 0.4639, 0.3233], ["Cd", "2b", 0.5, 0.3366, 0.6733], ["Sb", "2a", 0, 0.2138, 0.5735], ["Sb", "2b", 0.5, 0.3997, 0.0405]], "relaxed_in": "r²SCAN+rVV10", "before_relaxation": {"source": "a calculated one, made by putting other elements into a structure from the Materials Project or the Crystallography Open Database and relaxing it with the learned potential PET-OMat", "space_group": "Pmc2_1", "cell": {"a": 5.175, "b": 10.864, "c": 8.481}, "sites": [["Cs", "2a", 0, 0.159, 0], ["Cs", "2b", 0.5, 0.1012, 0.3335], ["Sr", "2a", 0, 0.4671, 0.3371], ["Cd", "2b", 0.5, 0.3447, 0.686], ["Sb", "2a", 0, 0.2238, 0.5886], ["Sb", "2b", 0.5, 0.3976, 0.052]]}}, "values": {"formation_energy_eV_per_atom": -0.767, "energy_above_hull_meV_per_atom": 1, "cohesive_energy_eV_per_atom": 2.5, "band_gap_eV": 0.73, "gap_is_direct": true, "least_direct_gap_eV": 0.73, "density_g_per_cm3": 5.3, "volume_Å3_per_atom": 37.04, "magnetic_order": "none", "formation_energy_with_spin_orbit_eV_per_atom": -0.769, "band_gap_with_spin_orbit_eV": 0.59, "least_direct_gap_with_spin_orbit_eV": 0.59, "dimensions_of_bonding": 3, "is_polar": true, "nearest_neighbours_Å": {"Cd–Sb": 2.97, "Sr–Sb": 3.36, "Cs–Sb": 3.57}, "neighbours": {"Cs1": "4 Sb (1 at 3.57, 2 at 3.61 and 1 at 4.00 Å), 4 Cs (2 at 3.73 and 2 at 3.88 Å), 2 Cd at 4.15 Å and 2 Sr at 4.18 and 4.24 Å [1 more Sb at 4.77 Å]", "Cs2": "5 Sb (2 at 3.64, 1 at 4.10 and 2 at 4.44 Å), 6 Cs (2 at 3.73, 2 at 3.88 and 2 at 4.43 Å) and 2 Cd at 4.07 and 4.50 Å", "Sr": "5 Sb (1 at 3.36, 2 at 3.43 and 2 at 3.52 Å), 2 Cd at 3.53 Å, 2 Cs at 4.18 and 4.24 Å and 2 Sr at 4.20 Å [1 more Sb at 3.99 Å]", "Cd": "4 Sb (2 at 2.97, 1 at 3.00 and 1 at 3.11 Å), 2 Sr at 3.53 Å and 4 Cs (1 at 4.07, 2 at 4.15 and 1 at 4.50 Å) [2 more Sr at 4.08 Å]", "Sb1": "2 Cd at 2.97 Å (118° apart), 1 Sr at 3.36 Å and 6 Cs at 3.57 to 4.44 Å [1 more Sr at 3.99 Å]", "Sb2": "2 Cd at 3.00 and 3.11 Å (124° apart), 4 Sr (2 at 3.43 and 2 at 3.52 Å) and 3 Cs (2 at 3.61 and 1 at 4.10 Å)"}, "lowest_mixture_of_other_formulas": [{"formula": "CsCdSb", "space_group": "P4/nmm", "share_of_atoms": 0.5, "formation_energy_eV_per_atom": -0.534, "structure_is_by_analogy": true}, {"formula": "CsSrSb", "space_group": "P4/nmm", "share_of_atoms": 0.5, "formation_energy_eV_per_atom": -1.003, "structure_is_from": "OQMD"}], "energy_above_that_mixture_meV_per_atom": 1}, "notes_on_the_results": {"notes": ["DFT reaches this structure both by itself and after a learned potential has taken the relaxation's first steps. No distortion of lower symmetry was looked for, except any that an order of spins or orbitals brings, so the crystal may be unstable against one.", "Another structure of this formula, one from Alexandria in space group Ibam, lies 3 meV per atom above the crystal, which counts as a tie, and its volume is about 12% larger.", "No moments survive from a start with parallel spins.", "The band gap is direct, at Γ."], "on_the_method": {"known_error": "On compounds with a large volume per atom in our tests, it missed measured formation enthalpies by 0.06 eV per atom and volumes by 1.7% on average. Its competing phases and elements may have used any of our builds. Put on one zero, their energies agreed within 0.13 meV per atom in nine of ten, but about one magnetic run in fifty ended in another state."}}, "run_times": {"relaxation_and_ground_state": ["r²SCAN+rVV10 single point, 5 runs (12 atoms): from 21 s (45 k-points) to 44 s (96 k-points) on 4 vCPUs, summing to 2.5 min.", "r²SCAN+rVV10 relaxation, 3 runs (12 atoms): from 16 s (96 k-points, 2 steps) to 45 s (54 k-points, 7 steps) on 16 vCPUs, summing to 78 s.", "r²SCAN+rVV10 single point with band energies (12 atoms, 48 k-points, bands at 90 k-points): 16 s on 16 vCPUs (AMD EPYC).", "r²SCAN+rVV10 single point with band energies (12 atoms, 48 k-points, bands at 4 k-points): 30 s on 4 vCPUs (Intel Xeon).", "r²SCAN+rVV10+SOC single point with band energies, 2 runs (12 atoms, 45 k-points): 21 s (bands at 12 k-points) and 25 s (with a search for the band edges over many further k-points) on 16 vCPUs (AMD EPYC).", "Together these used 49 vCPU-minutes."]}}